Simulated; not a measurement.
{"formula": "La2W2O9", "space_group": "P-1", "property": "point defect", "of": {"defect": "O vacancy", "site": ["O", "2i", 0.1818, 0.5282, 0.9038]}, "method": {"name": "r²SCAN supercell at one k-point, searched from several starting structures in PBEsol, corrected for its size, and set against HSE06's band edges", "program": "VASP 6.6.1, with our DFT code for the band edges and the permittivity, and pydefect 0.10.1 for the correction", "known_error": "Seven anion vacancies' levels were 0.6 eV from measured ones on average; formation energies were 0.5 eV off for Schottky and Frenkel pairs, nearly all in halides, and a like calculation of neutral oxygen vacancies was 0.8 eV off."}, "notes": ["Charges from +2 to 0 were calculated, in a supercell of 78 atoms whose images lie 9.7 Å apart. There, at one mean-value k-point, away from Γ, VASP relaxed seven defect structures with PBEsol, and then, with r²SCAN, the best at each charge that the defect held. A relaxation stops, often at its first step in the second functional, once it is predicted to gain under 4 meV more in the first or 8 meV in the second, and that gain is counted. One that runs out of steps may have up to 50 meV left. The size correction (after Kumagai and Oba) uses a static permittivity of 15 to 39 by axis. Of three sites it is on the one that is lowest at a charge of +2, by 0.37 and 0.62 eV in PBEsol. Its other charges were started only there, and on another site its levels may differ. Of the nine sites that O has, only three were calculated.", "In such a compound of W, HSE06's gap may be too wide as well as too narrow, and the levels' depths err with it. The edges' error also passes into the formation energies of charged states, and of those with a shallow or localised carrier.", "The remaining notes are on the crystal's structure and ground state.", "In a wide-gap oxide of Ti, V, Nb, Ta, Mo or W, the gap in r²SCAN is typically 0 to 15% below the measured edge of absorption, by our tests."], "caution": "Some of these results are doubtful; see the notes after them.", "values": {"host_band_gap_eV": 4.49, "stable_charges": [2, 1, 0], "further_charges_may_be_stable": true, "transition_levels": [{"charges": "+2/+1", "above_valence_band_eV": 3.46, "below_conduction_band_eV": 1.02, "kind": "electron localised at the defect"}, {"charges": "+1/0", "above_valence_band_eV": null, "below_conduction_band_eV": null}], "formation_energy_with_fermi_level_at_valence_band_top_eV": {"+2": -5.48, "+1": -2.02, "0": 2.41}, "formation_energy_with_fermi_level_in_mid_gap_eV": -1.0, "growth_for_these_energies": {"favours_the_defect": "most", "chemical_potentials_from_elements_at_0_K_eV": {"O": -3.32}, "in_equilibrium_with": ["elemental W", "solid La₂WO₆ from the Materials Project"]}, "opposite_growth": {"chemical_potentials_from_elements_at_0_K_eV": {"O": -1.1}, "in_equilibrium_with": ["O₂ gas at 1000 K and 1 bar"], "adds_to_formation_energy_eV": 2.22}, "unpaired_electrons": {"+2": 0, "+1": 1, "0": 0}, "capture_of_a_carrier": {"charge_before": 1, "captures": "hole", "zero_phonon_line_eV": 3.46, "relaxation_energy_eV": 1.63, "mean_phonon_energy_meV": 54, "huang_rhys_factor": null, "classical_barrier_to_nonradiative_capture_eV": 0.52, "emission_peak_if_radiative_eV": 1.83, "emission_width_at_300_K_eV": 0.79}}, "structure": {"cell": {"a": 7.048, "b": 7.292, "c": 7.304, "alpha": 70.42, "beta": 83.41, "gamma": 84.98}, "sites": [["La", "2i", 0.124, 0.4123, 0.2708], ["La", "2i", 0.3427, 0.8486, 0.742], ["W", "2i", 0.2219, 0.9385, 0.2711], ["W", "2i", 0.3435, 0.3543, 0.7971], ["O", "2i", 0.0091, 0.0955, 0.2288], ["O", "2i", 0.1581, 0.7459, 0.4909], ["O", "2i", 0.1545, 0.354, 0.65], ["O", "2i", 0.1818, 0.5282, 0.9038], ["O", "2i", 0.2275, 0.8181, 0.0887], ["O", "2i", 0.3127, 0.0899, 0.4166], ["O", "2i", 0.3564, 0.1973, 0.0544], ["O", "2i", 0.4786, 0.4649, 0.292], ["O", "2i", 0.4873, 0.1542, 0.7233]], "relaxed_in": "r²SCAN", "starting_structure": "a measured one from the Crystallography Open Database"}, "ground_state": {"method": "r²SCAN", "program": "our DFT code", "energy_above_hull_meV_per_atom": 0, "magnetic_order": "none"}, "notes_on_the_results": {"notes": ["Aligned by the mean electrostatic potential, HSE06's valence-band top lies 0.69 eV below r²SCAN's, and its conduction-band bottom 0.41 eV above r²SCAN's, whose gap is 3.39 eV with the supercell's settings. These values leave out spin–orbit coupling, which narrows the ground state's gap by 0.02 eV. Unless it is said below, a deep level stays put while those edges move, so its depth changes by that edge's shift.", "At the level (+2/+1) the electron is localised on a single W (one with 5 O neighbours). Its energy is taken from the orbital that it fills, in the distorted cell with that orbital empty, since r²SCAN would spread it out, and moves with the conduction-band bottom from r²SCAN to HSE06. The level (+1/0) isn't settled, since if the localised electron comes out too deep, it comes out too near the conduction band. The crossing (+2/0) doesn't depend on that, and lies 3.94 eV above the valence-band top.", "At a charge of +2, its nearest W (at first 1.93 Å away) moves about 0.4 Å outwards. At a charge of 0, its nearest W (at first 1.93 Å away) moves about 0.1 Å outwards. At a charge of +1 the defect has the localised electron. 66% of its orbital is on one W, with 7% on one O nearby. The W's 5 bonds to O, of 1.77 to 2.25 Å, lengthen by between 0.02 and 0.13 Å.", "At a charge of +1 the defect can capture a hole from the valence-band top, which frees 3.46 eV. The atoms then move, by 8.1 amu^½ Å in mass-weighted distance, and give 1.63 eV to phonons, so the emission peaks at 1.83 eV. Of that relaxation, 0.39 eV is the correction for the cell's size, mostly for the ions' polarisation beyond it. The motion and its forces are only those within the cell. By the forces that set off that motion, the phonons' mean energy is 54 meV, and so the Huang–Rhys factor is 30. That makes the band 0.70 eV wide at half its height in the cold, and 0.79 eV at 300 K. The two states' parabolas cross 0.52 eV up, which is the classical barrier to capture without light. Any error in HSE06's gap passes into these energies. Stiff modes rule the phonons' mean energy, and far softer ones the atoms' motion, so that Huang–Rhys factor can't be trusted. The hole is taken from its band's edge, though by this method it first traps itself in this crystal, by 0.83 eV, which would lower the zero-phonon line by as much. In our tests in GaN, this method's emission peaks were 0.15 to 0.9 eV too low.", "No run was made at a negative charge, since the search stops where PBEsol shows no level of the defect's own for more electrons, so such a state isn't ruled out.", "A separate search, for the crystal's neutral vacancies, which our DFT code relaxed from a learned potential's guesses, found this defect lower, with a formation energy at the valence-band top of 1.63 eV at a charge of 0, though perhaps on another site. So a stable charge or a level may be missing or wrong here. By this method an electron also traps itself in the perfect crystal, by 0.61 eV, so no more than the rest of its depth binds it to the defect.", "These numbers aren't settled, and are only for information. Counted from the valence-band top, the runs put the level (+1/0) at 4.43 eV.", "O₂ is taken as no richer than at 1000 K and 1 bar, and all else is at 0 K. With the Fermi level less than 2.74 eV above the valence-band top its energy is below zero, so it would form until it had pushed the Fermi level back.", "Another form of this crystal is 4 meV per atom lower, so this one may be unstable to a distortion that this supercell can't hold."]}, "run_times": {"this_property": ["Our DFT code, r²SCAN single point (26 atoms, 36 k-points): 26 s on 4 vCPUs (Intel Xeon Platinum 8259CL).", "Our DFT code, HSE06 single point with band energies (26 atoms, 3×3×3 k-mesh, bands at 1 k-point): 2.2 min on 16 vCPUs (AMD EPYC).", "Our DFT code, r²SCAN single point with band energies (26 atoms, 60 k-points, bands at 4 k-points): 65 s on 4 vCPUs (Intel Xeon Platinum 8259CL).", "Our DFT code, r²SCAN DFPT Γ-point phonons, permittivity and Born charges with their ground state (26 atoms, 36 k-points, further k-points of its own for the field's response): 6 s on one H100 GPU.", "pydefect, finite-size charge corrections, 10 runs: 2 to 4 s each on 4 vCPUs (Intel Xeon), summing to 25 s.", "Its runs, timed or not, include those on the perfect crystal, and any on an element, but not those behind its hull of competing phases."]}}